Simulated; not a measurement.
{"subject": "Diffusion of one Ru adatom at a close-packed step of Mo(110)", "series": ["Adatoms at a close-packed step of Mo(110), in which the adatom changes", "Ru adatoms at a close-packed step of metals' bcc (110) faces, in which the substrate's metal changes"], "substrate": "The cell has Mo₈₀ and one adatom, in 10.89 × 11.76 Å at 90°, and is 24.7 Å high. It was cut from the bcc crystal (a = 3.143 Å in r²SCAN+rVV10), with close-packed rows along x, and its lowest 40 atoms are held. The slab is the vicinal (5 4 1) face, whose straight steps have no kinks and lie only four or five rows apart. The clean slab was relaxed in each semilocal method, also from one random shake, which found nothing lower by over 0.02 eV. No other reconstruction was tried, whatever the real face does.", "method": {"r²SCAN+rVV10": "Plane-wave PAW in the DFT code, with a cutoff of 450 eV (the middle of a smooth one), 3 × 3 k-points centred on Γ, Gaussian smearing of 0.15 eV extrapolated to zero, and a dipole correction. Spin is collinear, with a free moment. Each site and saddle is converged to 0.03 eV/Å on DFT's own forces, and each saddle's DFT curvature along its path is negative or nearly zero, unless a doubt says otherwise. Forces had an SCF tolerance of 1e-6 eV an atom, which is looser than the default. Each energy had the default, and the program's search for lower electronic states. In a magnetic slab that search keeps the order of the slab's moments.", "PBEsol": "Converged in the same way at its own lattice constant (-0.4%), with a cutoff of 420 eV. Its points began at r²SCAN+rVV10's, and it had no search of its own for other sites or paths.", "RPBE": "Converged in the same way at its own lattice constant (+1.0%), with a cutoff of 420 eV. Its points began at r²SCAN+rVV10's, and it had no search of its own for other sites or paths.", "search": "The learned potential PET-MAD-S v1.6.0 and then PET-OMAD-S v1.0.0, corrected to this case's 37 r²SCAN+rVV10 points, proposed the structures. From 25 unlike places it found 4 sites and traced 5 paths between sites, and 2 exchanges with one surface atom, of which DFT followed the lowest if it came within about 0.6 eV of the hops. Every energy here is DFT's, but which sites a saddle joins, and the stability of each point in other directions, rest on that corrected potential.", "left_out": "The energies have no zero-point or thermal part, and no spin–orbit coupling. The cell is neutral, and the surface has no defects but those named."}, "known_errors": ["Against 5 measured barriers along steps, r²SCAN+rVV10's median error is 35% (0.27 eV), and against 10 measured Ehrlich–Schwoebel barriers it is 0.15 eV (120% of their mean size), with 0.68 eV the worst. PBEsol's are 39% and 136%, and RPBE's 30% and 98%. Always guessing the median measured value would err by 18% and 0.05 eV (44%), so both miss our marks. It was noticed afterwards that one measured descent probably counts from a trap at the step's brink. Counted so, r²SCAN+rVV10's median error falls to 0.10 eV (85%), which still misses. Real steps have kinks, at which descent can be easier. On flat faces, mostly of metals, r²SCAN+rVV10's barriers have a median error of 26% against 87 measurements, which misses our mark of 20%.", "Against 26 measured adsorption energies of metal atoms, nearly all on metals, r²SCAN+rVV10's median error is 26% (0.53 eV; always guessing the measured median gives 15%), and it binds too strongly in 21. That misses our mark of 10%.", "A harder search from other starts, begun on another potential, was made for 7 random cases of this sort (1 slower one had not ended, and may do worse). It changed none of 27 barriers by over 0.03 eV, and 1 more had a value in only one of the searches. Rearranged structures are only met by chance, and it met one over 0.1 eV below the usual search's lowest in none of those cases.", "In 4 random cases at steps, one more layer with a finer k-mesh and more vacuum changed barriers by a mean of 0.02 eV (4% of their mean size) and at most 0.05 eV, and adsorption energies by a mean of 0.01 eV (1% or less of their mean size) and at most 0.01 eV. It changed one case's Ehrlich–Schwoebel barriers by more, from +0.09 to -0.06 eV by a hop, and from -0.07 to -0.16 by exchange. Wider terraces weren't tried. "], "meanings": "An adsorption energy is from the clean slab and the free atom, and is negative where the atom binds. The terrace's hop runs along the step, between the first and second rows behind the edge's own. A barrier for descending counts from the lowest site at the brink, or from the terrace's if the brink has none. An Ehrlich–Schwoebel barrier is the descent's saddle less that of the terrace's hop. In an exchange the adatom takes the place of an atom of the edge, and pushes it out to the step's foot. Exchange on the terrace and along the foot isn't covered, though on some (100) faces it is the terrace's easier move.", "doubts": ["Some of these results are doubtful; see the notes after them."], "energies_eV": {"barrier for hopping on the terrace": {"r²SCAN+rVV10": 0.791, "PBEsol": 0.801, "RPBE": 0.748}, "barrier for hopping along the step's foot": {"r²SCAN+rVV10": 0.62, "PBEsol": 0.636, "RPBE": 0.58}, "barrier for descending by a hop": {"r²SCAN+rVV10": 1.337, "PBEsol": 1.426, "RPBE": 1.226}, "Ehrlich–Schwoebel barrier, by a hop": {"r²SCAN+rVV10": 0.937, "PBEsol": 0.97, "RPBE": 0.813}, "barrier for descending by exchange": {"r²SCAN+rVV10": 0.985, "PBEsol": 0.955, "RPBE": 0.99}, "Ehrlich–Schwoebel barrier, by exchange": {"r²SCAN+rVV10": 0.585, "PBEsol": 0.499, "RPBE": 0.576}, "energy at the step's foot, from the terrace": {"r²SCAN+rVV10": -0.272, "PBEsol": -0.336, "RPBE": -0.161}, "adsorption energy at the step's foot": {"r²SCAN+rVV10": -6.469, "PBEsol": -7.53, "RPBE": -5.925}}, "agreement_between_methods": ["The barrier for hopping along the step's foot spans 0.056 eV among these 3 methods, or 9% of their mean size.", "The adsorption energy at the step's foot spans 1.605 eV among these 3 methods, or 24% of their mean size.", "Of descent by a hop and descent by exchange, descent by exchange is lower in r²SCAN+rVV10, PBEsol and RPBE.", "They agree on the sign of each energy that more than one of them gives."], "rates_per_second": {"about": "At 25, 100, 250 and 400 °C, for crossing one copy of that saddle from the site that its barrier counts from, by transition-state theory with no tunnelling or recrossing. Every method takes r²SCAN+rVV10's prefactors, which treat the adatom alone, on a held slab, as a quantum harmonic oscillator. The prefactors haven't been checked against measurements, and an error of 0.1 eV in a barrier changes a rate 49-fold at 25 °C and 5.6-fold at 400 °C.", "hopping on the terrace": {"prefactor": "2.1e12, 2.1e12, 2.0e12, 2.0e12 (from vibrations of 1.9, 3.6 and 6.9 THz at the site, and 3.5 and 6.5 THz across the saddle)", "r²SCAN+rVV10": "8.8e-2, 4.3e1, 4.9e4, 2.4e6", "PBEsol": "6.0e-2, 3.1e1, 3.9e4, 2.1e6", "RPBE": "4.7e-1, 1.6e2, 1.3e5, 5.1e6", "fastest_over_slowest": "7.9, 5.2, 3.2, 2.5"}, "hopping along the step's foot": {"prefactor": "2.6e12, 2.6e12, 2.6e12, 2.6e12 (from vibrations of 2.1, 2.7 and 5.6 THz at the site, and 2.5 and 5.2 THz across the saddle)", "r²SCAN+rVV10": "8.6e1, 1.1e4, 2.7e6, 5.8e7", "PBEsol": "4.6e1, 6.6e3, 1.9e6, 4.4e7", "RPBE": "4.1e2, 3.8e4, 6.6e6, 1.2e8", "fastest_over_slowest": "8.8, 5.7, 3.5, 2.6"}, "descending by a hop": {"prefactor": "2.5e12, 2.5e12, 2.5e12, 2.5e12 (from vibrations of 2.0, 3.4 and 6.7 THz at the site, and 3.1 and 5.8 THz across the saddle)", "r²SCAN+rVV10": "6.2e-11, 2.2e-6, 3.2e-1, 2.4e2", "PBEsol": "2.0e-12, 1.4e-7, 4.5e-2, 5.2e1", "RPBE": "4.7e-9, 6.8e-5, 3.8e0, 1.6e3", "fastest_over_slowest": "2.4e3, 5.0e2, 84, 31"}, "descending by exchange": {"prefactor": "2.1e12, 2.1e12, 2.0e12, 2.0e12 (assumed to be that for hopping on the terrace, so these rates may be tenfold off or more)", "r²SCAN+rVV10": "4.6e-5, 1.0e-1, 6.6e2, 8.6e4", "PBEsol": "1.5e-4, 2.6e-1, 1.3e3, 1.4e5", "RPBE": "3.8e-5, 8.7e-2, 5.9e2, 7.9e4", "fastest_over_slowest": "3.9, 3, 2.2, 1.8"}}, "sites_and_saddles_in_r²SCAN+rVV10": {"terrace site": {"nearest_neighbours_A": "1 Mo at 2.35, 1 Mo at 2.36, 1 Mo at 2.81", "distance_beyond_the_edge's_row_A": -3.74, "height_over_the_edge's_row_A": 1.89, "most_displaced_atom_of_the_slab": "Mo, by 0.09 Å", "adatom's_Bader_charge_e": -0.63, "adatom's_Hirshfeld_moment_muB": 0.0, "cell's_moment_muB": 1.01, "change_in_the_work_function_eV": -0.22, "atoms_around_the_adatom_A": "Ru 0.00 0.00 0.00; Mo -0.94 -1.58 -1.47; Mo 0.88 0.96 -1.96; Mo 1.83 -1.56 -1.46; Mo -1.86 0.94 -1.94; Mo -0.05 -0.75 -3.84; Mo -0.04 -4.04 -1.13"}, "saddle on the terrace": {"energy_over_the_terrace_site_eV": 0.791, "nearest_neighbours_A": "2 Mo at 2.32", "distance_beyond_the_edge's_row_A": -3.76, "height_over_the_edge's_row_A": 1.89, "most_displaced_atom_of_the_slab": "Mo, by 0.14 Å", "adatom's_Bader_charge_e": -0.58, "adatom's_Hirshfeld_moment_muB": -0.21, "cell's_moment_muB": 0.77, "change_in_the_work_function_eV": -0.17, "adatom's_rough_share_of_the_motion_along_the_path": 0.92, "atoms_around_the_adatom_A": "Ru 0.00 0.00 0.00; Mo -0.53 1.03 -2.01; Mo 0.46 -1.71 -1.51; Mo 2.19 0.89 -1.93; Mo -2.25 -1.54 -1.46; Mo 3.17 -1.61 -1.50; Mo -3.21 0.95 -1.97; Mo 1.31 -0.76 -3.85; Mo -1.41 -0.78 -3.84"}, "site at the brink": {"energy_over_the_terrace_site_eV": 0.39, "nearest_neighbours_A": "1 Mo at 2.36, 1 Mo at 2.38, 1 Mo at 2.77, 1 Mo at 2.83", "distance_beyond_the_edge's_row_A": -1.19, "height_over_the_edge's_row_A": 1.84, "most_displaced_atom_of_the_slab": "Mo, by 0.09 Å", "adatom's_Bader_charge_e": -0.63, "adatom's_Hirshfeld_moment_muB": 0.0, "cell's_moment_muB": 1.12, "change_in_the_work_function_eV": -0.18, "atoms_around_the_adatom_A": "Ru 0.00 0.00 0.00; Mo 0.97 1.00 -1.91; Mo -0.90 -1.55 -1.56; Mo -1.77 0.97 -1.90; Mo 1.88 -1.45 -1.53; Mo -0.01 -0.75 -3.80; Mo -3.57 -1.53 -1.59"}, "saddle of the descent by a hop": {"energy_over_the_terrace_site_eV": 1.727, "nearest_neighbours_A": "1 Mo at 2.32, 1 Mo at 2.33", "distance_beyond_the_edge's_row_A": 0.77, "height_over_the_edge's_row_A": 1.73, "most_displaced_atom_of_the_slab": "Mo, by 0.10 Å", "adatom's_Bader_charge_e": -0.42, "adatom's_Hirshfeld_moment_muB": -1.13, "change_in_the_work_function_eV": -0.14, "adatom's_rough_share_of_the_motion_along_the_path": 0.95, "atoms_around_the_adatom_A": "Ru 0.00 0.00 0.00; Mo 1.41 0.43 -1.80; Mo -1.46 0.43 -1.76; Mo 0.38 2.90 -2.24; Mo 0.38 -1.35 -3.55; Mo -0.52 1.19 -4.07"}, "saddle of the descent by exchange": {"energy_over_the_terrace_site_eV": 1.375, "nearest_neighbours_A": "1 Mo at 2.35, 1 Mo at 2.50, 1 Mo at 2.51, 1 Mo at 2.73", "distance_beyond_the_edge's_row_A": -0.87, "height_over_the_edge's_row_A": 1.27, "most_displaced_atom_of_the_slab": "Mo, by 1.01 Å, with its neighbours 1 Ru at 2.35, 1 Mo at 2.37, 1 Mo at 2.69, 1 Mo at 2.83 Å", "adatom's_Bader_charge_e": -0.66, "adatom's_Hirshfeld_moment_muB": 0.69, "cell's_moment_muB": 2.07, "change_in_the_work_function_eV": -0.06, "adatom's_rough_share_of_the_motion_along_the_path": 0.32, "atoms_around_the_adatom_A": "Ru 0.00 0.00 0.00; Mo -0.47 -2.09 -0.96; Mo 1.39 1.47 -1.47; Mo -1.43 1.44 -1.48; Mo 2.30 -1.03 -1.07; Mo 0.35 -0.38 -3.24; Mo -3.12 -1.10 -1.11; Mo -2.33 -0.33 -3.30"}, "site at the step's foot": {"energy_over_the_terrace_site_eV": -0.272, "nearest_neighbours_A": "1 Mo at 2.39, 1 Mo at 2.51, 1 Mo at 2.66, 1 Mo at 2.81", "distance_beyond_the_edge's_row_A": 2.56, "height_over_the_edge's_row_A": -0.18, "most_displaced_atom_of_the_slab": "Mo, by 0.09 Å", "adatom's_Bader_charge_e": -0.68, "adatom's_Hirshfeld_moment_muB": 0.02, "cell's_moment_muB": 1.18, "change_in_the_work_function_eV": -0.02, "atoms_around_the_adatom_A": "Ru 0.00 0.00 0.00; Mo 0.98 0.76 -2.04; Mo -0.87 -1.76 -1.56; Mo -0.88 2.50 -0.28; Mo -1.82 0.76 -2.00; Mo 1.87 -1.73 -1.58; Mo 1.85 2.52 -0.29; Mo 0.00 -0.91 -3.97; Mo -0.01 3.29 -2.53"}, "saddle along the step's foot": {"energy_over_the_terrace_site_eV": 0.348, "nearest_neighbours_A": "1 Mo at 2.41, 1 Mo at 2.48, 1 Mo at 2.62", "distance_beyond_the_edge's_row_A": 2.6, "height_over_the_edge's_row_A": -0.09, "most_displaced_atom_of_the_slab": "Mo, by 0.14 Å", "adatom's_Bader_charge_e": -0.55, "adatom's_Hirshfeld_moment_muB": 0.9, "cell's_moment_muB": 1.94, "change_in_the_work_function_eV": -0.01, "adatom's_rough_share_of_the_motion_along_the_path": 0.95, "atoms_around_the_adatom_A": "Ru 0.00 0.00 0.00; Mo -0.38 0.81 -2.24; Mo 0.58 -1.73 -1.67; Mo 0.60 2.52 -0.40; Mo -2.12 -1.70 -1.67; Mo 2.38 0.77 -2.08; Mo -2.14 2.53 -0.39; Mo -3.07 0.77 -2.09; Mo 3.30 -1.72 -1.72; Mo 3.26 2.56 -0.37"}}, "clean_surface": {"work_function_eV": {"r²SCAN+rVV10": 4.47, "PBEsol": 4.47, "RPBE": 4.2}, "largest_Hirshfeld_moment_of_an_atom_muB": {"r²SCAN+rVV10": 0.27, "PBEsol": 0.0, "RPBE": 0.0}}, "free_atom": {"moment_muB": {"r²SCAN+rVV10": 4.0, "PBEsol": 4.0, "RPBE": 4.0}}, "notes_on_the_results": {"doubts": ["The clean slab is magnetic in r²SCAN+rVV10 (up to 0.27 μB on an atom), but not in PBEsol and RPBE. That magnetism may be an error of the functional, which its values then carry."]}, "run_times": ["r²SCAN+rVV10 relaxation of a bulk metal in the DFT code (1 atoms): 9 s on 8 vCPUs (AMD EPYC).", "r²SCAN+rVV10 relaxation of a clean slab (80 atoms): 1,062 s on 16 vCPUs (AMD EPYC).", "search for sites and paths on the learned potential PET-MAD-S v1.6.0 (81 atoms): 311 s on 8 vCPUs (AMD EPYC).", "r²SCAN+rVV10 single points that steer the search in the DFT code, 8 runs (81 atoms): 442 to 4,172 s each on 16 vCPUs (AMD EPYC, Intel Xeon).", "search for sites and paths on the learned potential PET-OMAD-S v1.0.0, corrected to the DFT points so far, 4 runs (81 atoms): 123 to 293 s each on 8 vCPUs (AMD EPYC, Intel Xeon).", "r²SCAN+rVV10 points that settle a minimum, and its search for lower states, in the DFT code, 3 runs (81 atoms): 1,366 to 3,418 s each on 16 vCPUs (AMD EPYC, Intel Xeon).", "r²SCAN+rVV10 points that settle a saddle, and its search for lower states, in the DFT code, 4 runs (81 atoms): 2,057 to 3,462 s each on 16 vCPUs (Intel Xeon).", "r²SCAN+rVV10 single point of a clean slab, with the search for lower states, in the DFT code (80 atoms): 1,233 s on 16 vCPUs (AMD EPYC).", "r²SCAN+rVV10 states of a free atom in the DFT code (1 atoms): 40 s on 8 vCPUs (AMD EPYC).", "r²SCAN+rVV10 single points for the adatom's vibrations in the DFT code, 6 runs (81 atoms): 836 to 5,313 s each on 16 vCPUs (AMD EPYC, Intel Xeon).", "PBEsol relaxation of a bulk metal in the DFT code (1 atoms): 7 s on 8 vCPUs (AMD EPYC).", "PBEsol relaxation of a clean slab, 2 runs (80 atoms): 63 to 334 s each on 16 vCPUs (AMD EPYC).", "PBEsol single point of a clean slab, with the search for lower states, in the DFT code (80 atoms): 290 s on 16 vCPUs (AMD EPYC).", "PBEsol states of a free atom in the DFT code (1 atoms): 14 s on 8 vCPUs (AMD EPYC).", "PBEsol points that settle a minimum, and its search for lower states, in the DFT code, 3 runs (81 atoms): 394 to 2,322 s each on 16 vCPUs (AMD EPYC, Intel Xeon).", "PBEsol points that settle a saddle, and its search for lower states, in the DFT code, 4 runs (81 atoms): 547 to 2,900 s each on 16 vCPUs (AMD EPYC, Intel Xeon).", "RPBE relaxation of a bulk metal in the DFT code (1 atoms): 7 s on 8 vCPUs (AMD EPYC).", "RPBE relaxation of a clean slab, 2 runs (80 atoms): 54 to 359 s each on 16 vCPUs (AMD EPYC).", "RPBE single point of a clean slab, with the search for lower states, in the DFT code (80 atoms): 329 s on 16 vCPUs (AMD EPYC).", "RPBE states of a free atom in the DFT code (1 atoms): 16 s on 8 vCPUs (AMD EPYC).", "RPBE points that settle a minimum, and its search for lower states, in the DFT code, 3 runs (81 atoms): 550 to 944 s each on 16 vCPUs (AMD EPYC, Intel Xeon).", "RPBE points that settle a saddle, and its search for lower states, in the DFT code, 4 runs (81 atoms): 607 to 2,437 s each on 16 vCPUs (AMD EPYC, Intel Xeon)."]}